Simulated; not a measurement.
{"formula": "BaSrMg2", "space_group": "P4/mmm", "property": "Bader charges", "method": {"name": "r²SCAN, with Bader's analysis of the density", "program": "our DFT code", "known_error": "In our tests on over 100 crystals, our DFT code's and VASP's mean charges of an element differed by 0.01 e in the median, and by about 0.3 e at most, in perchlorates, where our DFT code's match a calculation with all the electrons."}, "notes": ["A Bader charge is not an oxidation state: in a salt it's usually smaller, and in an alloy it also counts how the atoms share the space.", "Our own script averages the atoms' charges, and gives any maximum of the density on a bond between two like atoms of a non-metal or metalloid to those atoms.", "Electrons between the atoms, as in an electride, count as an atom's unless the density has a maximum there."], "structure": {"cell": {"a": 4.292, "c": 8.548}, "sites": [["Ba", "1a", 0, 0, 0], ["Sr", "1b", 0, 0, 0.5], ["Mg", "2h", 0.5, 0.5, 0.268]], "relaxed_in": "r²SCAN", "starting_structure": "a calculated one from the Alexandria database"}, "values": {"mean_charges_e": {"Ba": 0.9, "Sr": 1.13, "Mg": -1.01}, "mean_basin_volumes_Å3": {"Ba": 36.4, "Sr": 26.0, "Mg": 47.5}}, "ground_state": {"method": "r²SCAN", "program": "our DFT code", "energy_above_hull_meV_per_atom": 39, "magnetic_order": "none"}, "run_times": {"this_property": ["Our DFT code, r²SCAN single point with Bader charges (4 atoms, 1,352 k-points): 20 s on 4 vCPUs (Intel Xeon)."]}}